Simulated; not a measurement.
{"formula": "MgNb2Pt9", "space_group": "P4/mmm", "property": "optical response and colour of a metal", "method": {"name": "r²SCAN", "program": "dft", "known_error": "In our tests on 21 metals, its reflectance near 633 nm missed the measured one by 4 percentage points in the median, but by 19 to 28 in copper, TiN and AuAl₂, and in an earlier test by 38 in VN."}, "notes": ["The spectrum is that of independent particles, without local fields or spin–orbit coupling. The free electrons' damping isn't calculated, but taken as 0.1 eV. The transitions between bands are smeared by 0.1 eV, and their lifetimes, which would smooth peaks and dips, are left out.", "A reflectance is a flat surface's at normal incidence, and the colour is that of its mirror reflection in daylight. They and ε are means over polarisations. The film is free-standing and has that mean ε, and the sunlight is AM1.5G. The sphere is far smaller than the wavelength, and a value for a range is a mean over photon energy.", "The lowest plasmon is taken as the first energy at which ε₁ rises through zero with an ε₂ under 2, or under 5 if that zero is sharp."], "structure": {"cell": {"a": 3.965, "c": 11.861}, "sites": [["Mg", "1a", 0, 0, 0], ["Nb", "2g", 0, 0, 0.3259], ["Pt", "1c", 0.5, 0.5, 0], ["Pt", "2e", 0, 0.5, 0.5], ["Pt", "2h", 0.5, 0.5, 0.3356], ["Pt", "4i", 0, 0.5, 0.1707]], "relaxed_in": "r²SCAN", "starting_structure": "a calculated one from the Alexandria database"}, "values": {"unscreened_plasma_energy_of_free_electrons_eV": 2.11, "least_unscreened_plasma_energy_over_polarisations_eV": 2.02, "polarisation_of_plasmon_and_onset": "none, as they are those of the mean ε", "lowest_plasmon_eV": null, "interband_onset_eV": null, "reflectance_percent": {"450 nm": 62, "550 nm": 58, "633 nm": 58, "650 nm": 59}, "permittivity_at_633_nm": {"ε1": 14, "ε2": 35}, "interband_ε2": {"0.5 eV": 23, "0.75 eV": 34, "1 eV": 45, "1.25 eV": 38, "1.5 eV": 34, "2 eV": 35, "3 eV": 31, "5 eV": 7.8}, "colour_CIELAB": {"L*": 81, "a*": 0, "b*": -4, "C*": 4}, "sunlight_absorbed_by_an_opaque_piece_percent": 40, "daylight_through_a_10_nm_film_percent": 11, "width_of_hyperbolic_range_eV": 0.0, "absorption_of_a_small_sphere_in_water_um2_per_um3": {"400 to 700 nm": 6.7, "700 to 1350 nm": 2.5}, "mean_interband_ε2_from_800_to_2500_nm": 36}, "ground_state": {"method": "r²SCAN", "program": "dft", "energy_above_hull_meV_per_atom": 22, "magnetic_order": "none"}, "notes_on_the_results": {"notes": ["The free electrons' plasma energy is 2.11 eV (2.2 across c and 2.0 along c). The mean ε₁ first rises through zero at 0.25 eV, but with an ε₂ of 46 that is too damped to count as a plasmon. The mean ε has no plasmon up to 24 eV.", "Up to 8 eV, the mean ε₂ of the transitions between bands has local peaks of 45 at 1.0 eV and 43 at 2.5 eV. It is already over 1 at 0.3 eV, the lowest energy that is looked at, so no onset is given.", "At 633 nm, depending on the polarisation, it reflects 60% across c and 55% along c, a contrast of 5 points.", "The absorption of a small sphere of it in water has no strong, clear peak between 0.5 and 5 eV, but rises to 67 μm² per μm³ by 5 eV. The sphere's plasmon needs ε₁ near −3.5 and a small ε₂.", "From 2.55 eV to 2.92 eV, ε₁ is negative for one polarisation and positive for another. But to count as hyperbolic it has to be larger in size than ε₂ in both, and no such range is 0.05 eV wide. Within that stretch it comes nearest at 2.80 eV, where ε is −3.4 + 33i across c and 2.7 + 33i along c."]}, "run_times": {"this_property": ["r²SCAN single point with independent-particle optics (12 atoms, 324 k-points, 162-point k-mesh for the optics, 212 bands, k·p interpolation between the k-points): 2.8 min on 4 vCPUs (AMD EPYC)."]}}